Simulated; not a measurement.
{"series": "Guests as interstitials at the Σ7 (321)[-111] symmetric tilt boundary of NiAl (CsCl type)", "what_changes": "the guest", "about": "These values are gathered from the members' own records, and the series may have further members that aren't given here. A pair of members is compared in the methods that have both. The methods disagree on it if two put it in opposite orders, each by more than any stated margin, and it's otherwise too close to tell if one is within that margin. Signs are counted likewise. A percentage is null where the mean size is within the margin. Agreement between methods doesn't show that they're right.", "quantities": [{"quantity": "segregation energy, in eV: the guest's lowest form at the boundary less its lowest in the bulk, so negative where it's bound", "methods_and_checks": ["r²SCAN relaxations, from a learned potential's search, with the other methods as single points on those structures, scaled to their own lattices. They're at 0 K, with one guest in a small periodic cell. A guest is kept to its named sort of site, in the bulk too, though it may prefer another. In our tests on 6 cases in conducting compounds, twice the area moved the lowest segregation energy by 0.03 eV on average (3% of the mean size, and at most 0.05 eV), and the change in the work of separation by 0.02 eV on average (2% of the mean size, and at most 0.03 eV). Harder searches on other potentials found a form over 0.05 eV lower, in the bulk or at the boundary, in 1 of 20 random cases, and on the faces in 1 of 20. The wider cells were of NiAl, RuAl and TiN, the searches were in those, ZrN and TaN, and neither had a silicide or an antisite. An added guest in a conducting compound has many forms. Too few measurements could be compared to pass or fail our segregation energies in conducting compounds. Against the only one, a loosely measured free energy in NiAl, r²SCAN bound the guest too strongly, by 438% of the measured size."], "members": [{"member": "H as an interstitial", "r²SCAN": -0.54, "PBEsol": -0.51, "RPBE": -0.47}, {"member": "B as an interstitial", "r²SCAN": -2.81, "PBEsol": -2.72, "RPBE": -2.4}, {"member": "C as an interstitial", "r²SCAN": -1.83, "PBEsol": -1.76, "RPBE": -1.46}, {"member": "N as an interstitial", "r²SCAN": -1.15, "PBEsol": -1.09, "RPBE": -1.02}, {"member": "O as an interstitial", "r²SCAN": -1.55, "PBEsol": -1.33, "RPBE": -1.34}, {"member": "F as an interstitial", "r²SCAN": -1.96, "PBEsol": -1.92, "RPBE": -1.79}], "agreement": {"margin": 0.05, "all methods": {"on_each_member's_sign": {"agree": 6, "disagree": 0}, "on_each_pair's_order": {"agree": 15, "disagree": 0}}, "PBEsol against r²SCAN": {"on_each_member's_sign": {"agree": 6, "disagree": 0}, "on_each_pair's_order": {"agree": 15, "disagree": 0}, "mean_difference": 0.085, "mean_absolute_difference_as_percent_of_the_mean_size": 5.2, "mean_absolute_difference_in_changes_between_members_as_percent_of_their_mean_size": 7.9}, "RPBE against r²SCAN": {"on_each_member's_sign": {"agree": 6, "disagree": 0}, "on_each_pair's_order": {"agree": 15, "disagree": 0}, "mean_difference": 0.227, "mean_absolute_difference_as_percent_of_the_mean_size": 13.8, "mean_absolute_difference_in_changes_between_members_as_percent_of_their_mean_size": 17.5}}}, {"quantity": "change in the ideal work of separation, in eV for each guest, when the boundary is parted into two free faces, with the guest in its lowest form on or just under either face", "methods_and_checks": ["r²SCAN relaxations, from a learned potential's search, with the other methods as single points on those structures, scaled to their own lattices. They're at 0 K, with one guest in a small periodic cell. A guest is kept to its named sort of site, in the bulk too, though it may prefer another. In our tests on 6 cases in conducting compounds, twice the area moved the lowest segregation energy by 0.03 eV on average (3% of the mean size, and at most 0.05 eV), and the change in the work of separation by 0.02 eV on average (2% of the mean size, and at most 0.03 eV). Harder searches on other potentials found a form over 0.05 eV lower, in the bulk or at the boundary, in 1 of 20 random cases, and on the faces in 1 of 20. The wider cells were of NiAl, RuAl and TiN, the searches were in those, ZrN and TaN, and neither had a silicide or an antisite. An added guest in a conducting compound has many forms. Too few measurements could be compared to pass or fail our changes to cohesion in conducting compounds. r²SCAN had the right sign for 0 of 2 guests that mechanical tests find to strengthen NiAl's boundaries, or for 2 of 2 with the guest left where the cut finds it. No other compound was checked."], "members": [{"member": "H as an interstitial", "r²SCAN": -0.74, "PBEsol": -0.61, "RPBE": -0.7}, {"member": "B as an interstitial", "r²SCAN": 0.42, "PBEsol": 0.46, "RPBE": 0.46}, {"member": "C as an interstitial", "r²SCAN": 0.2, "PBEsol": 0.28, "RPBE": 0.05}, {"member": "N as an interstitial", "r²SCAN": -0.61, "PBEsol": -0.56, "RPBE": -0.69}, {"member": "O as an interstitial", "r²SCAN": -1.45, "PBEsol": -1.51, "RPBE": -1.47}, {"member": "F as an interstitial", "r²SCAN": -2.6, "PBEsol": -2.51, "RPBE": -2.59}], "agreement": {"margin": 0.05, "all methods": {"on_each_member's_sign": {"agree": 5, "disagree": 0, "too_close_to_tell": 1}, "on_each_pair's_order": {"agree": 14, "disagree": 0, "too_close_to_tell": 1}}, "PBEsol against r²SCAN": {"on_each_member's_sign": {"agree": 6, "disagree": 0}, "on_each_pair's_order": {"agree": 14, "disagree": 0, "too_close_to_tell": 1}, "mean_difference": 0.055, "mean_absolute_difference_as_percent_of_the_mean_size": 7.5, "mean_absolute_difference_in_changes_between_members_as_percent_of_their_mean_size": 5.6}, "RPBE against r²SCAN": {"on_each_member's_sign": {"agree": 5, "disagree": 0, "too_close_to_tell": 1}, "on_each_pair's_order": {"agree": 14, "disagree": 0, "too_close_to_tell": 1}, "mean_difference": -0.0267, "mean_absolute_difference_as_percent_of_the_mean_size": 5.6, "mean_absolute_difference_in_changes_between_members_as_percent_of_their_mean_size": 6.6}}}]}